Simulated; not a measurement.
{"formula": "BeZnSi2P4", "space_group": "I-4", "property": "point defect", "of": {"defect": "C on P's site"}, "method": {"name": "HSE06 supercell at one k-point, with the atoms held where r²SCAN left them after a search in PBEsol, and corrected for its size", "program": "VASP 6.6.1, with our DFT code for the band gap and the permittivities, and pydefect 0.10.1 for the correction", "known_error": "Only two deep acceptors' levels were checked, which were 0.06 and 0.13 eV deeper than measured."}, "notes": ["Charges from +1 to −1 were calculated, in a supercell of 48 atoms whose images lie 9.8 Å apart. There, at one mean-value k-point, away from Γ, VASP relaxed ten defect structures with PBEsol, and then, with r²SCAN, the best at each charge that the defect held. A relaxation stops, often at its first step in the second functional, once it is predicted to gain under 4 meV more in the first or 8 meV in the second, and that gain is counted. One that runs out of steps may have up to 50 meV left. The size correction (after Kumagai and Oba) uses a static permittivity of 10.5 to 10.8 by axis.", "Only the nearest neighbours are listed, so longer bonds may be left out.", "A shallow level's depth isn't the hybrid's own, since the model takes its mass and permittivity from the study in r²SCAN.", "The remaining notes are on the crystal's structure and ground state.", "The gap in r²SCAN is typically 20 to 30% too narrow, by our tests."], "caution": "Some of these results are doubtful; see the notes after them.", "values": {"host_band_gap_eV": 1.97, "stable_charges": [0, -1], "transition_levels": [{"charges": "0/-1", "above_valence_band_eV": 0.07, "below_conduction_band_eV": 1.9, "kind": "shallow acceptor"}]}, "structure": {"cell": {"a": 5.242, "c": 10.356}, "sites": [["Be", "2a", 0, 0, 0], ["Zn", "2c", 0, 0.5, 0.25], ["Si", "2b", 0, 0, 0.5], ["Si", "2d", 0, 0.5, 0.75], ["P", "8g", 0.2372, 0.2519, 0.8803]], "relaxed_in": "r²SCAN", "starting_structure": "a calculated one from the Open Quantum Materials Database"}, "ground_state": {"method": "r²SCAN", "program": "our DFT code", "energy_above_hull_meV_per_atom": 10, "magnetic_order": "none"}, "notes_on_the_results": {"notes": ["VASP then ran HSE06 on two of the defect's structures and on the perfect cell, with the atoms held. Those are the states that were stable in r²SCAN or might become so, and the hybrid hasn't tested any other charge. The valence-band top is the perfect cell's highest level, moved by r²SCAN's step from its k-point to the true top, and the gap of 2.0 eV is HSE06's by our DFT code.", "As the Fermi level rises through the gap, the defect's charge goes from 0 to −1. (0/−1) is shallow: no deeper state of its hole was found, and a hydrogen-like model with a calculated band mass of 0.57 free-electron masses binds it by roughly 0.069 eV. No positive state was found to be stable in the gap.", "Counting from the valence-band top, the study from r²SCAN's energies, in the same gap, has (0/−1) shallow, about 0.069 eV from the valence-band top by a hydrogen-like model.", "At a charge of −1, it has 1 Be at 1.87 Å, 2 Si at 1.87 Å and 1 Zn at 2.09 Å, where P had 1 Be at 2.20 Å, 2 Si at 2.26 Å and 1 Zn at 2.34 Å.", "In HSE06 some of the charge is in a band at a charge of 0, so that state is left out.", "These further numbers aren't settled. A state at a charge of 0 isn't counted, since some of the charge is in a band. If it is counted, then by HSE06's own states, at 0 and −1, (0/−1) lies 0.26 eV above the valence-band top. The energy of so spread a hole depends on the cell. At its one k-point, the perfect crystal's highest filled level lies 0.16 eV below the valence-band top, and the hole gains up to 0.15 eV by exchange with itself."]}, "run_times": {"this_property": ["Our DFT code, r²SCAN single point (8 atoms, 75 k-points): 6 s on 4 vCPUs (AMD EPYC).", "Our DFT code, HSE06 single point with band energies (8 atoms, 75 k-points, bands at 4 k-points): 61 s on 16 vCPUs (AMD EPYC).", "Our DFT code, r²SCAN single point with band energies (8 atoms, 128 k-points, bands at 4 k-points): 9 s on 4 vCPUs (AMD EPYC).", "Our DFT code, r²SCAN DFPT Γ-point phonons, permittivity and Born charges with their ground state (8 atoms, 5×5×5 k-mesh, further k-points of its own for the field's response): 15 s on 16 vCPUs (AMD EPYC).", "pydefect, finite-size charge corrections, 10 runs: 2 to 3 s each on 4 vCPUs (AMD EPYC), summing to 28 s.", "Its runs, timed or not, include those on the perfect crystal, and the semilocal search for the defect's structures."]}}